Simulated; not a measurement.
{"formula": "Rb4U5O16Cl2", "space_group": "P2_1/c", "property": "Bader charges", "method": {"name": "r²SCAN, with Bader's analysis of the density", "program": "our DFT code", "known_error": "In our tests on over 100 crystals, our DFT code's and VASP's mean charges of an element differed by 0.01 e in the median, and by about 0.3 e at most, in perchlorates, where our DFT code's match a calculation with all the electrons."}, "notes": ["Sites are numbered by element in the order of the structure's list, and are given only where an element's atoms differ by 0.05 e or more.", "A Bader charge is not an oxidation state: in a salt it's usually smaller, and in an alloy it also counts how the atoms share the space.", "Our own script averages the atoms' charges, and gives any maximum of the density on a bond between two like atoms of a non-metal or metalloid to those atoms.", "The values leave out spin–orbit coupling.", "The remaining notes are on the crystal's structure and ground state.", "Where empty 5f levels set the gap, that in r²SCAN can be far narrower than a hybrid functional's, and we haven't tested it against measurement.", "With spin–orbit coupling a gap in r²SCAN is usually too narrow, so it needn't be nearer the real one than the gap without."], "caution": "The crystal's structure or ground state is in some doubt; see the notes after the results.", "values": {"mean_charges_e": {"Rb": 0.89, "U": 3.01, "O": -1.07, "Cl": -0.72}, "charges_of_unlike_sites_e": {"U1": 2.93, "U2": 3.01, "U3": 3.04, "O1": -1.16, "O2": -0.99, "O3": -1.05, "O4": -1.02, "O5": -1.17, "O6": -1.03, "O7": -1.16, "O8": -1.0}, "mean_basin_volumes_Å3": {"Rb": 26.2, "U": 14.8, "O": 16.1, "Cl": 33.9}}, "structure": {"cell": {"a": 10.298, "b": 7.018, "c": 15.75, "beta": 115.87}, "sites": [["Rb", "4e", 0.11, 0.1296, 0.3], ["Rb", "4e", 0.4776, 0.7375, 0.9837], ["U", "2a", 0, 0, 0], ["U", "4e", 0.1949, 0.0298, 0.5963], ["U", "4e", 0.4324, 0.5144, 0.7217], ["O", "4e", 0.013, 0.7031, 0.0181], ["O", "4e", 0.1177, 0.0542, 0.6799], ["O", "4e", 0.169, 0.0434, 0.1118], ["O", "4e", 0.26, 0.0196, 0.5048], ["O", "4e", 0.359, 0.6739, 0.1854], ["O", "4e", 0.3757, 0.001, 0.3173], ["O", "4e", 0.3848, 0.2005, 0.6856], ["O", "4e", 0.488, 0.5242, 0.6267], ["Cl", "4e", 0.1658, 0.5323, 0.4063]], "relaxed_in": "r²SCAN", "starting_structure": "a measured one from the Crystallography Open Database"}, "ground_state": {"method": "r²SCAN", "program": "our DFT code", "energy_above_hull_meV_per_atom": 0, "magnetic_order": "none"}, "notes_on_the_results": {"notes": ["The remaining notes are on the crystal's structure and ground state.", "The ground state's band edges weren't searched for again with spin–orbit coupling, so its gap with that may be too wide."]}, "run_times": {"this_property": ["Our DFT code, r²SCAN single point with Bader charges (54 atoms, 50 k-points): 2.5 min on 16 vCPUs (AMD EPYC)."]}}